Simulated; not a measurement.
{"formula": "InSbS2", "space_group": "R-3m", "property": "Seebeck coefficient against doping and temperature", "of": {"carriers": "electrons"}, "method": {"name": "Boltzmann equation at a constant relaxation time, on r²SCAN's bands with spin–orbit coupling and without rVV10", "program": "The DFT code and BoltzTraP2 26.3.1", "known_error": "In our tests on six undoped semimetals at 300 K, it had the wrong sign in four, and missed the measured coefficients by 9 to 177 μV/K. In later tests with the DFT code on ScAs and WSi₂, whose bands overlap by over 1 eV, it had the right signs, and missed their small coefficients by up to 7 μV/K. Our only test on a doped crystal whose bands overlap by over 0.1 eV in r²SCAN was Cu₃SbSe₄, which is really a semiconductor, and there it missed measured coefficients by up to 340 μV/K."}, "notes": ["Each mass is that of one parabolic band with as many electrons and the same conductivity or Seebeck coefficient. Those are of the electrons alone, and count the undoped crystal's own among them. The Seebeck mass is null where no such band was found.", "While one sign of carrier conducts, the coefficient depends on how the relaxation time changes with energy, and not on its length. The second set of values has scattering in proportion to the density of states, which in doped crystals missed measurements by more, nearly always falling short, and sometimes had the wrong sign. Among undoped semimetals it had the measured sign in CoSi, NbP, NbAs, TaAs and ScAs, but on r²SCAN's bands not in Fe₂VAl.", "Doping only moves the Fermi level in the static crystal's bands, which is crude at 10²¹ per cm³. Phonon drag and polarons are left out, and whether the crystal can be so doped or so heated isn't calculated."], "caution": "Some of these results are doubtful; see the notes after them.", "values": {"seebeck_coefficient_microvolt_per_K": null}, "structure": {"cell": {"a": 3.701, "c": 24.877}, "sites": [["In", "3a", 0, 0, 0], ["Sb", "3b", 0, 0, 0.5], ["S", "6c", 0, 0, 0.3926]], "relaxed_in": "r²SCAN+rVV10", "starting_structure": "a calculated one from the Alexandria database"}, "ground_state": {"method": "r²SCAN+rVV10", "program": "dft", "energy_above_hull_meV_per_atom": 107, "magnetic_order": "none"}, "notes_on_the_results": {"notes": ["The interpolation puts a band edge 44 meV beyond every calculated level, which is more than our check allows. So the figures are only a guide, and aren't counted as this crystal's values.", "The undoped crystal's own electrons and holes change the coefficient by 10 μV/K or more up to 10²¹ per cm³ at 300 K, up to 10²¹ at 600 K and up to 10²¹ at 900 K, and the second set's often at heavier doping and lower temperature too. Those values hang on the overlap, and on giving electrons and holes the same relaxation time. r²SCAN can close a real gap.", "The bands have an overlap of 3.97 eV, against an overlap of 4.37 eV without spin–orbit coupling. A narrow gap or an overlap can change much with the method, and these results with it.", "Within 0.3 eV of their bottom, the conduction bands have minima at a point near k = (0.33, 0.32, 0) (6 valleys). Here k is in the reciprocal axes of the conventional cell. Valleys with a barrier of under 15 meV between them count as one.", "BoltzTraP2 interpolated the bands from 831 k-points that symmetry leaves distinct, and misses further points in and around the overlap by about 3 meV.", "If the real crystal has a gap, even HSE06 may leave it too narrow or closed, since the structure was relaxed without one, which can move the bonds that set it.", "The undoped values hang on the overlap, and the coefficient above all on the assumption that electrons and holes have the same relaxation time.", "The values without an axis are for grains of all orientations side by side. It can conduct under 5% as well along c as it does at best, so the coefficient there is of little use, and a few carriers of the other sign can set it.", "The highest power factor is sought among the dopings of 10¹⁷ to 10²¹ per cm³ that give the coefficient the carriers' own sign, and leave the Fermi level within 0.5 eV of the overlap. At 300, 600 and 900 K it is still rising at one of those limits. At 300, 600 and 900 K its coefficient is under 100 μV/K in size, so the carriers' own conduction of heat would leave a poor thermoelectric."]}, "run_times": {"this_property": ["r²SCAN single point, 2 runs (4 atoms): 4 s (100 k-points) and 12 s (2,700 k-points) on 4 vCPUs (AMD EPYC).", "r²SCAN single point with band energies (4 atoms, 512 k-points, bands at 267 k-points): 12 s on 4 vCPUs (AMD EPYC).", "r²SCAN+SOC single point with band energies, 4 runs (4 atoms, 675 k-points): from 8 s (bands at 50 k-points) to 18 s (bands at 284 k-points) on 16 vCPUs (AMD EPYC), summing to 46 s.", "BoltzTraP2, band interpolation and Boltzmann transport (4 atoms, 10 bands, 831 irreducible k-points): 39 s on 4 vCPUs (Intel Xeon).", "BoltzTraP2, band interpolation and search for valleys (4 atoms, 10 bands, 831 irreducible k-points): 32 s on 4 vCPUs (Intel Xeon).", "Together these used 19 vCPU-minutes."]}}